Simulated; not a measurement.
{"formula": "AgTeO4", "space_group": "Pca2_1", "property": "altermagnetism and spin splitting", "method": {"name": "r²SCAN", "program": "dft", "known_error": "Its classing of a given order agreed with a second analysis for all 137 antiferromagnets in our tests, and r²SCAN overstated the largest splitting by 40% in the one metal that we set against photoemission (Yang et al., arXiv:2405.12575)."}, "notes": ["These values belong to the calculated collinear order, which may well not be the real one, and another order would have others.", "The remaining notes are on the crystal's structure and ground state.", "r²SCAN can choose the wrong magnetic order, or give one to a crystal that really has none."], "caution": "The crystal's structure or ground state is in some doubt; see the notes after the results.", "values": {"is_altermagnet": true, "largest_spin_moment_within_a_sphere_μB": 0.37, "wave_type": "d", "mean_splitting_in_the_top_1_eV_of_filled_states_eV": 0.02, "mean_splitting_in_the_bottom_1_eV_of_empty_states_eV": 0.026, "largest_splitting_in_those_filled_states_eV": 0.087, "is_clearly_below_other_sorts_of_order": false, "best_other_order_less_best_altermagnet_meV_per_magnetic_atom": 0.6}, "structure": {"cell": {"a": 5.428, "b": 4.854, "c": 11.11}, "sites": [["Ag", "4a", 0.2282, 0.2458, 0], ["Te", "4a", 0.0889, 0.7508, 0.2442], ["O", "4a", 0.0513, 0.6088, 0.0851], ["O", "4a", 0.091, 0.8886, 0.4041], ["O", "4a", 0.1219, 0.9471, 0.6869], ["O", "4a", 0.2104, 0.4443, 0.7963]], "relaxed_in": "r²SCAN", "starting_structure": "a guess, made by putting other elements into another crystal's structure, and relaxing or resizing it with learned potentials"}, "ground_state": {"method": "r²SCAN", "program": "dft", "energy_above_hull_meV_per_atom": 15, "magnetic_order": "antiferromagnetic"}, "notes_on_the_results": {"notes": ["In the calculated order, spins are opposed in all of the Ag–Ag pairs at 3.61 Å and in all at 3.67 Å. The real crystal's pattern can be another.", "It is an altermagnet, of d-wave type. No translation or inversion takes one spin's atoms to the other's, but a glide reflection does. So the two spins' bands are split, with a sign that changes across two surfaces through Γ. Of the orders that were searched, the best that isn't an altermagnet lies within 1 meV per Ag of it, which is too close to rank. That compares the best order of each sort on the structure and k-points of the search's rougher runs, and so leaves out what each gains by relaxing. The two oppose about the same shares of the near pairs of spins, so a list of orders by those shares may show them as one. An order that alternates from cell to cell is no altermagnet. For each of the 7 distinct ways to double the cell, the one that is most like this order was also run, with no atom moved from this order's own relaxed structure. The lowest of those, which alternates across the (001) planes, lies within 1 meV per Ag of it, which is too close to rank. The energy that is given for the best other order counts the lowest of the doubled cells too.", "The splittings leave out spin–orbit coupling, and are between each band and the same band of the other spin at its k-point. A mean splitting is over a mesh of 251 k-points that is skewed to keep off the planes where symmetry allows no splitting. The largest splitting found in the top 1 eV of the filled states is 0.087 eV, between −1.04 and −0.95 eV from the valence top, at a point near k = (0.25, 0.33, 0.25). Bands are paired in order of energy, which understates a splitting where they cross. Here k is in the reciprocal axes of the conventional cell.", "Its class and wave type belong to the distorted crystal, and can be others in space group P2_1/c, with which the relaxation began.", "The remaining notes are on the crystal's structure and ground state.", "The crystal's relaxation began in space group P2_1/c with 24 atoms in the primitive cell, and didn't keep that symmetry.", "The crystal lies 15 meV per atom above another structure of this formula, one built by analogy with a form of AgNpO₄, in space group P2_1/c.", "Without a U, the gap in r²SCAN of a compound with moments on an open d shell can be several times too narrow."]}, "run_times": {"this_property": ["r²SCAN single point with band energies (24 atoms, 128 k-points, bands at 125 k-points, spin-polarised): 90 s on 16 vCPUs (AMD EPYC).", "r²SCAN single point, 8 runs (spin-polarised): from 23 s (24 atoms, 64 k-points) to 72 s (48 atoms, 32 k-points) on 16 vCPUs (AMD EPYC), summing to 6.6 min.", "Together these used 2.2 vCPU-hours."]}}